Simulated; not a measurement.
{"formula": "Na3Ca3InP4", "space_group": "P6_3mc", "property": "orbital make-up of the electronic states", "method": {"name": "r²SCAN, with Löwdin's projections of the states", "program": "our DFT code", "known_error": "In our tests on 61 crystals, our DFT code and VASP agreed within 0.05 eV on a centre and 1 point on a share nine times in ten, but another choice of orbitals often changes a share by 10 to 60% of itself, and typically moves a centre by 0.1 eV, or by 0.3 for an early metal's d and 0.7 for a metal's p."}, "notes": ["Our DFT code projects the states on free atoms' orbitals, made orthogonal by Löwdin's method, and our own script averages over energy, so counts and shares are approximate.", "A shell's centre is the mean energy of the middle 80% of its filled states, over all its element's atoms, and its marks are the means around their 10% and 90% points. Its count includes its share of the bonds, so a formally empty shell has one too.", "Energies are from the valence-band top, and states are counted down to −17 eV. A shell may have gaps between its marks, so its centre is a mean and needn't be a level. Weight in a distant band can pull a mark far out, and the centre too.", "The shares of the highest filled and the lowest empty state are means over any states that are degenerate with them. Those within 0.3 eV can differ, since a flatter band nearby can outweigh that state.", "The empty d shell of Ca is projected on for the shares, and not for the counts.", "The d shell of Ca is wide enough to take in part of the neighbours' states, so its weight in the filled states can be too high.", "These states are calculated without spin–orbit coupling, which would split In 5p.", "The remaining notes are on the crystal's structure and ground state.", "The gap in r²SCAN is typically 20 to 30% too narrow, by our tests."], "caution": "Some of these results are doubtful; see the notes after them.", "values": {"filled_shells": {"In 5s": {"electrons_per_atom": 1.0, "centre_eV": -6.72, "lower_mark_eV": -10.2, "upper_mark_eV": -4.7}, "In 5p": {"electrons_per_atom": 2.1, "centre_eV": null, "lower_mark_eV": null, "upper_mark_eV": -1.7}, "P 3p": {"electrons_per_atom": 4.6, "centre_eV": -1.5, "lower_mark_eV": -3.3, "upper_mark_eV": -0.6}}, "shares_within_0.3_eV_of_the_valence_band_top_percent": {"P 3p": 89, "Ca 3d": 7, "the rest": 4}, "shares_within_0.3_eV_of_the_conduction_band_bottom_percent": {"Ca 3d": 34, "P 3p": 13, "In 5s": 10, "In 5p": 2, "the rest": 41}, "shares_of_the_highest_filled_state_percent": {"P 3p": 92, "Ca 3d": 5, "the rest": 3}, "shares_of_the_lowest_empty_state_percent": {"Ca 3d": 28, "P 3p": 11, "In 5s": 11, "In 5p": 2, "the rest": 48}}, "structure": {"cell": {"a": 9.354, "c": 7.103}, "sites": [["Na", "6c", 0.1364, 0.8636, 0], ["Ca", "6c", 0.472, 0.528, 0.3372], ["In", "2b", "1/3", "2/3", 0.7171], ["P", "2b", "1/3", "2/3", 0.0799], ["P", "6c", 0.1862, 0.8138, 0.5988]], "relaxed_in": "r²SCAN", "starting_structure": "a measured one from the Crystallography Open Database"}, "ground_state": {"method": "r²SCAN", "program": "our DFT code", "energy_above_hull_meV_per_atom": 5, "magnetic_order": "none"}, "notes_on_the_results": {"notes": ["Part of In 5p lies far down, among the s bands, which pull its lower mark down to −9.1 eV, and can pull its centre too, which comes out at −4.72 eV, so neither is given as a value.", "The rest of the states lies in shells that aren't named, such as most elements' outer s, or in no orbital, as between the atoms. At the conduction-band bottom it is so large that the named shells are a poor description. Most metals' empty p shells aren't projected on, so their neighbours' counts and shares take in part of that weight."]}, "run_times": {"this_property": ["Our DFT code, r²SCAN single point with density of states, 2 runs (22 atoms, 36 k-points, 392-point k-mesh for the density of states): 46 to 51 s each on 16 vCPUs (AMD EPYC).", "Of these, the runs added for the analysis of the shells (methods run: r²SCAN) used 14 vCPU-minutes.", "Of these, the runs added for the analysis of the band edges (methods run: r²SCAN) used 12 vCPU-minutes.", "A calculation may also rest on runs that weren't added for it."]}}